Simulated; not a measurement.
{"formula": "BiFe2PaO8", "space_group": "I-4m2", "property": "orbital make-up of the electronic states", "method": {"name": "r²SCAN+U (U = 2.5 eV on Fe), with Löwdin's projections of the states", "program": "our DFT code", "known_error": "In our tests on eleven compounds of Cr to Ni, VASP's U, which acts on other orbitals than our DFT code's, gave the d states 1 to 9 points more of the valence edge, in one made the lowest empty state another band's, and moved the d states' centre up by up to 0.4 eV and the anion's p down by up to 0.6 in the five where those were compared, while another choice of orbitals often changes a share by 10 to 60% of itself."}, "notes": ["Our DFT code projects the states on free atoms' orbitals, made orthogonal by Löwdin's method, and our own script averages over energy, so counts and shares are approximate.", "A shell's centre is the mean energy of the middle 80% of its filled states, over all its element's atoms, and its marks are the means around their 10% and 90% points. Its count includes its share of the bonds, so a formally empty shell has one too.", "What a shell has below the lowest energy that is counted, as in the 2s bands of N, O and F, is left out, so its count can be short.", "Energies are from the Fermi level, and states are counted down to −12 eV, or −17 for Bi 6s. A shell may have gaps between its marks, so its centre is a mean and needn't be a level. Weight in a distant band can pull a mark far out, and the centre too.", "The U lowers the filled states of the shell that it acts on and raises the empty ones, so these figures depend on its size.", "In reality the 5f states of Pa are much changed by spin–orbit coupling and by correlation, which are left out, so their figures are only a rough guide.", "Densities of states are of both spins, and are converged to about 5%, except beside narrow peaks and in dips. Those at the Fermi level are averaged over about 0.1 eV, so beside a steep edge they take in its tail.", "The rest of the states lies in shells that aren't named, such as most elements' outer s, or in no orbital, as between the atoms. Most metals' empty p shells aren't projected on, so their neighbours' counts and shares take in part of that weight.", "The d shell of Pa is wide enough to take in part of the neighbours' states, so its weight in the filled states and at the Fermi level can be too high.", "These states are calculated without spin–orbit coupling, which would split Bi 6p.", "The remaining notes are on the crystal's structure and ground state.", "Few compounds of Pa have been made, so a missing competing phase is likelier than usual.", "r²SCAN+U can choose the wrong magnetic order, or give one to a crystal that really has none."], "caution": "The crystal's structure or ground state is in some doubt; see the notes after the results.", "values": {"filled_shells": {"Bi 6s": {"electrons_per_atom": 1.2, "centre_eV": -9.34, "lower_mark_eV": -10.4, "upper_mark_eV": -4.3}, "Bi 6p": {"electrons_per_atom": 1.1, "centre_eV": -4.7, "lower_mark_eV": -6.7, "upper_mark_eV": -2.5}, "Fe 3d": {"electrons_per_atom": 5.7, "centre_eV": -5.42, "lower_mark_eV": -6.8, "upper_mark_eV": -1.6}, "Pa 6d": {"electrons_per_atom": 1.5, "centre_eV": -3.65, "lower_mark_eV": -5.8, "upper_mark_eV": -2.0}, "Pa 5f": {"electrons_per_atom": 1.4, "centre_eV": -2.31, "lower_mark_eV": -4.4, "upper_mark_eV": -0.8}, "O 2p": {"electrons_per_atom": 4.9, "centre_eV": -2.64, "lower_mark_eV": -5.5, "upper_mark_eV": -1.0}}, "states_at_the_fermi_level_per_eV_per_atom": 0.066, "mean_states_per_eV_per_atom_in_ranges_from_the_fermi_level": {"−1.5 to 0 eV": 0.62, "−0.3 to 0 eV": 0.13, "0 to 0.3 eV": 0.045, "0 to 1.5 eV": 0.1}, "shares_at_the_fermi_level_percent": {"O 2p": 64, "Fe 3d": 12, "Pa 5f": 9, "Bi 6s": 7, "Pa 6d": 1, "the rest": 7}, "states_at_the_fermi_level_per_eV_per_atom_of_its_element": {"Bi 6s": 0.057, "Bi 6p": 0.001, "Fe 3d": 0.048, "Pa 6d": 0.007, "Pa 5f": 0.072, "O 2p": 0.064}}, "structure": {"cell": {"a": 6.852, "c": 6.755}, "sites": [["Bi", "2a", 0, 0, 0], ["Fe", "2b", 0, 0, 0.5], ["Fe", "2c", 0, 0.5, 0.25], ["Pa", "2d", 0, 0.5, 0.75], ["O", "8i", 0.1877, 0, 0.3008], ["O", "8i", 0.3097, 0, 0.9447]], "relaxed_in": "r²SCAN+U (U = 2.5 eV on Fe)", "starting_structure": "a calculated one from the Alexandria database"}, "ground_state": {"method": "r²SCAN+U", "program": "our DFT code", "energy_above_hull_meV_per_atom": 158, "magnetic_order": "ferrimagnetic"}, "notes_on_the_results": {"notes": ["Within 1.5 eV of the Fermi level the density of states, per eV and atom and averaged over about 0.1 eV, is highest (1.17) at −1.30 eV. Within 1.5 eV of the Fermi level it is lowest (0.040) at +0.15 eV.", "The remaining notes are on the crystal's structure and ground state.", "Its opposed Fe moments are equal, as in an antiferromagnet, and it counts as ferrimagnetic only because no symmetry relates their sites.", "The electrons with a U may settle in several states, and this is the lowest that a search found in this cell.", "The crystal comes out as a metal with its U, which suits insulators: a U favours moments, and an order of charges or orbitals that would open a gap can be missed."]}, "run_times": {"this_property": ["Our DFT code, r²SCAN+U single point with density of states (12 atoms, 8×8×8 k-mesh, 14×14×14 k-mesh for the density of states, spin-polarised): 2.2 min on 16 vCPUs (Intel Xeon)."]}}